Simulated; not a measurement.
{"formula": "SrCa2O3", "space_group": "P-3m1", "property": "surface energy and band edges", "of": {"face": "(2 1 -3 2)", "termination": "SrCa2O3, with SrCa2O3 at 1.10 Å beneath it as cut"}, "method": {"name": "r²SCAN on a slab, with HSE06 for the band edges that are marked so", "program": "dft", "known_error": "In our tests on ten faces, ionisation energies were on average 0.4 eV off in HSE06 and 0.8 in r²SCAN, and up to 1.1 and 1.7 too low (MgO), and seven faces' affinities 0.3 and 0.4 eV off on average, and up to 0.9 and 1.2; the surface energy is untested."}, "notes": ["The band edges are the crystal's own, and leave out the face's states in the gap.", "The cut breaks 14.8 Ca–O (2.43 Å) and 7.4 Sr–O (2.53 Å) bonds per nm², for the two new faces together.", "The slab is bare and stoichiometric. A learned potential (PET-OMat) chose its cut and starting positions, from which r²SCAN relaxed it, with its middle held. A reconstruction may have been missed.", "The remaining notes are on the crystal's structure and ground state.", "The gap in r²SCAN is typically 20 to 30% too narrow, by our tests."], "caution": "Some of these results are doubtful; see the notes after them.", "values": {"surface_energy_J_per_m2": 1.1, "ionisation_energy_eV": 4.2, "electron_affinity_eV": 0.25, "ionisation_energy_hse06_eV": 4.81, "electron_affinity_hse06_eV": -0.19, "gap_at_face_eV": 3.07, "filled_surface_states_above_valence_top_eV": 0.23, "empty_surface_states_below_conduction_bottom_eV": 0.65, "tensile_surface_stress_averaged_over_directions_N_per_m": 0.8, "outer_atoms_move_out_from_slab_middle_A": {"O": {"least": -0.2, "greatest": -0.05}, "Ca": -0.17, "Sr": 0.12}}, "structure": {"cell": {"a": 3.474, "c": 8.536}, "sites": [["Sr", "1a", 0, 0, 0], ["Ca", "2d", "1/3", "2/3", 0.3401], ["O", "1b", 0, 0, 0.5], ["O", "2d", "1/3", "2/3", 0.8198]], "relaxed_in": "r²SCAN", "starting_structure": "a calculated one from the Open Quantum Materials Database", "slab": {"atoms": 90, "thickness_A": 16.5, "surface_cell": {"a": 9.19, "b": 9.22, "gamma": 106.6}}}, "ground_state": {"method": "r²SCAN", "program": "dft", "energy_above_hull_meV_per_atom": 25, "magnetic_order": "none"}, "notes_on_the_results": {"notes": ["The lowest of the face's empty states lies only 0.90 eV under the vacuum level, and so may reach well outside the face."]}, "run_times": {"this_property": ["The learned potential PET-OMat, first guess at the structure, which DFT may not use (6 atoms): 14 s on 4 vCPUs (AMD EPYC).", "The learned potential PET-OMat, screening and relaxations of candidate slabs, 3 runs (at most 128 atoms): from 28 s (1 face) to 2.5 min (14 faces) on 16 vCPUs, summing to 3.6 min.", "r²SCAN relaxation in a fixed cell (30 atoms, 10 k-points, cell with vacuum, 4 steps): 35 s on 4 vCPUs (Intel Xeon 6975P-C).", "r²SCAN relaxation in a fixed cell, 5 runs (cell with vacuum): from 28 s (48 atoms, 10 k-points, 4 steps) to 53 s (60 atoms, 6 k-points, 7 steps) on 16 vCPUs (AMD EPYC), summing to 3.7 min.", "r²SCAN single point, 5 runs: from 6 s (6 atoms, 120 k-points) to 46 s (30 atoms, 12 k-points, cell with vacuum) on 4 vCPUs, summing to 1.8 min.", "r²SCAN single point, 7 runs (cell with vacuum): from 18 s (60 atoms, 4 k-points) to 59 s (84 atoms, 9 k-points) on 16 vCPUs (AMD EPYC), summing to 4.0 min.", "r²SCAN single point with band energies, 3 runs (cell with vacuum): from 60 s (48 atoms, 12 k-points, bands at 23 k-points) to 1.8 min (90 atoms, 9 k-points, bands at 14 k-points) on 16 vCPUs (AMD EPYC), summing to 4.2 min.", "r²SCAN single point with band energies, 2 runs (6 atoms, bands at 1 k-point): 4 s (81 k-points) and 4 s (72 k-points) on 4 vCPUs (AMD EPYC).", "HSE06 single point with band energies (6 atoms, 81 k-points, bands at 1 k-point): 9 s on 16 vCPUs (AMD EPYC).", "HSE06 single point, 3 runs (cell with vacuum): from 3.9 min (30 atoms, 8 k-points) to 90 min (60 atoms, 4 k-points) on 16 vCPUs (AMD EPYC), summing to 2.6 h.", "Together these used 46 vCPU-hours.", "These runs were for 3 cuts of its faces together."]}}